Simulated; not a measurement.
{"formula": "C20H18I4N4O2", "space_group": "P-1", "property": "band gap", "method": {"name": "HSE06, without phonons or spin–orbit coupling, but for the values that name the coupling", "program": "dft"}, "notes": ["The change that spin–orbit coupling makes to the gap is from HSE06 made self-consistent with it.", "Coordinates of k are in the reciprocal axes of the conventional cell."], "values": {"band_gap_eV": 0.83, "gap_type": "direct", "valence_top_at": "zone-boundary point k = (0, 0.5, 0)", "conduction_bottom_at": "zone-boundary point k = (0, 0.5, 0)", "least_direct_gap_eV": 0.83, "band_gap_with_spin_orbit_eV": 0.82, "least_direct_gap_with_spin_orbit_eV": 0.82}, "structure": {"cell": {"a": 4.926, "b": 8.123, "c": 15.869, "alpha": 95.06, "beta": 97.19, "gamma": 98.76}, "sites": [["C", "2i", 0.0396, 0.0618, 0.4682], ["C", "2i", 0.0505, 0.451, 0.7645], ["C", "2i", 0.1329, 0.8638, 0.7257], ["C", "2i", 0.1359, 0.7709, 0.638], ["C", "2i", 0.2329, 0.5659, 0.2556], ["C", "2i", 0.3041, 0.4651, 0.7773], ["C", "2i", 0.4083, 0.0342, 0.857], ["C", "2i", 0.3202, 0.8891, 0.0993], ["C", "2i", 0.4215, 0.9438, 0.769], ["C", "2i", 0.4116, 0.5124, 0.203], ["H", "2i", 0.0008, 0.0408, 0.2817], ["H", "2i", 0.0604, 0.3133, 0.3828], ["H", "2i", 0.0395, 0.776, 0.7665], ["H", "2i", 0.2797, 0.1324, 0.8515], ["H", "2i", 0.3117, 0.9469, 0.8977], ["H", "2i", 0.3034, 0.6967, 0.6396], ["H", "2i", 0.3682, 0.9247, 0.5594], ["H", "2i", 0.519, 0.0327, 0.7294], ["H", "2i", 0.4479, 0.1528, 0.2235], ["O", "2i", 0.2847, 0.108, 0.4591], ["N", "2i", 0.1014, 0.8279, 0.0664], ["N", "2i", 0.1746, 0.8859, 0.5739], ["I", "2i", 0.2369, 0.3776, 0.0834], ["I", "2i", 0.4028, 0.682, 0.38]], "relaxed_in": "r²SCAN+rVV10", "starting_structure": "a measured one from the Crystallography Open Database"}, "ground_state": {"method": "r²SCAN+rVV10", "program": "dft", "energy_above_hull_meV_per_atom": 386, "band_gap_eV": 0.42, "band_gap_with_spin_orbit_eV": 0.41, "magnetic_order": "none"}, "notes_on_the_results": {"notes": ["The valence bands are as high at Γ, to within 0.01 eV.", "The coupling changes the ground state's gap, and its direct gaps on average, by so little that the bands are taken not to be inverted by it.", "The remaining notes are on the crystal's structure and ground state.", "Its volume ends 7% smaller and its cell's b ends 7% shorter than in the measured structure from which it began. The calculation leaves out thermal and zero-point expansion."], "on_the_method": {"known_error": "In our tests on 27 semiconductors to which it gave under 1 eV, HSE06 missed the measured gap by 0.2 eV on average."}}, "run_times": {"this_property": ["HSE06 single point with band energies, 2 runs (48 atoms, bands at 3 k-points): 43 s (16 k-points) and 49 s (20 k-points) on 32 vCPUs (AMD EPYC).", "HSE06 single point with band energies (48 atoms, 8 k-points, bands at 3 k-points): 45 s on 16 vCPUs (AMD EPYC).", "HSE06+SOC single point (48 atoms, 16 k-points): 2.1 min on 32 vCPUs (AMD EPYC).", "Together these used 2.1 vCPU-hours."]}}